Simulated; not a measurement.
{"formula": "MnNb2Te6", "space_group": "C2/m", "property": "one free layer's structure and bands, and the energy to peel it off the crystal", "method": {"name": "r²SCAN+rVV10", "program": "dft", "known_error": "Layers with moments or a Hubbard U are all but untested against measurement, and in our tests of r²SCAN+rVV10 on others its exfoliation energies lay within the wide scatter of measurements for three crystals and 35% under the one measurement for a fourth, and of gapless layers only graphene has been compared, whose work function it put 0.3 eV too low."}, "notes": ["Energies are for each Å² that the layer has in the crystal.", "The layer's values leave out spin–orbit coupling.", "The free layer keeps the order of spins that it has within the crystal, though the crystal as a whole is antiferromagnetic, and no other was tried.", "r²SCAN can give a metal moments that the real one lacks, so the layer's may be false, and so may the bands that it has with them.", "The crystal's spins or orbitals distort it. The bulk structure given here averages that out, but the layer keeps it, and its strain and contacts are counted from the distorted crystal.", "The shortest contact between the crystal's layers is Te–Te.", "The layer was relaxed with about 14 Å of vacuum between its images, keeping its symmetry, and wasn't tested for distortions or unstable vibrations. Its cell is converged to about 0.3% by its stress, with any steps made between relaxations in fixed cells.", "The space group and the ground state are the bulk crystal's, as are the sizes of the errors in the later notes, though their warnings about the method hold for the layer too.", "The remaining notes are on the crystal's structure and ground state.", "A non-collinear magnetic order, of which none was calculated, may be lower.", "r²SCAN+rVV10 can give a metal moments that are too large, or that the real one lacks, and can choose the wrong order."], "caution": "The crystal's structure or ground state is in some doubt; see the notes after the results.", "values": {"exfoliation_energy_meV_per_Å2": 24.9, "exfoliation_energy_meV_per_atom": 102, "layer_band_gap_eV": 0.0, "layer_states_at_fermi_level_per_eV_per_atom": 0.28, "layer_work_function_eV": 4.98, "layer_magnetic_order": "ferrimagnetic", "layer_net_moment_μB_per_formula_unit": 0.43, "layer_thickness_between_outermost_nuclei_Å": 4.02, "layer_strain_when_freed_percent": {"least": -3.2, "greatest": 0.1}, "layer_spacing_in_the_crystal_Å": 6.49, "shortest_contact_between_layers_Å": 3.68}, "structure": {"free_layer": {"layer_group_in_its_standard_setting": "p-1", "cell": {"a": 11.271, "b": 13.368, "gamma": 107.83}, "columns": ["element", "x", "y", "height_Å", "moment_within_its_sphere_μB"], "atoms": [["Mn", 0.3729, 0.3716, -0.004, -3.43], ["Mn", 0.8736, 0.8738, -0.004, 3.43], ["Mn", 0.1264, 0.1262, 0.004, 3.43], ["Mn", 0.6271, 0.6284, 0.004, -3.43], ["Nb", 0.0269, 0.3932, -0.035, -0.32], ["Nb", 0.2808, 0.6392, -0.029, -0.63], ["Nb", 0.7758, 0.1371, -0.015, -0.13], ["Nb", 0.5307, 0.8874, -0.01, 0.5], ["Nb", 0.4693, 0.1126, 0.01, 0.5], ["Nb", 0.2242, 0.8629, 0.015, -0.13], ["Nb", 0.7192, 0.3608, 0.029, -0.63], ["Nb", 0.9731, 0.6068, 0.035, -0.32], ["Te", 0.1, 0.5422, -2.009, 0.02], ["Te", 0.3484, 0.7919, -1.98, 0.01], ["Te", 0.5992, 0.0404, -1.962, -0.01], ["Te", 0.848, 0.29, -1.96, 0.01], ["Te", 0.2646, 0.0441, -1.657, -0.07], ["Te", 0.5137, 0.2944, -1.655, 0.06], ["Te", 0.6794, 0.7939, -1.64, -0.01], ["Te", 0.7639, 0.5445, -1.613, 0.07], ["Te", 0.0136, 0.7925, -1.608, -0.08], ["Te", 0.1773, 0.2942, -1.606, 0.0], ["Te", 0.9308, 0.0438, -1.583, -0.11], ["Te", 0.4305, 0.543, -1.582, 0.12], ["Te", 0.5695, 0.457, 1.582, 0.12], ["Te", 0.0692, 0.9562, 1.583, -0.11], ["Te", 0.8227, 0.7058, 1.606, 0.0], ["Te", 0.9864, 0.2075, 1.608, -0.08], ["Te", 0.2361, 0.4555, 1.613, 0.07], ["Te", 0.3206, 0.2061, 1.64, -0.01], ["Te", 0.4863, 0.7056, 1.655, 0.06], ["Te", 0.7354, 0.9559, 1.657, -0.07], ["Te", 0.152, 0.71, 1.96, 0.01], ["Te", 0.4008, 0.9597, 1.962, -0.01], ["Te", 0.6516, 0.2081, 1.98, 0.01], ["Te", 0.9, 0.4578, 2.009, 0.02]], "relaxed_in": "r²SCAN+rVV10"}, "bulk_crystal": {"cell": {"a": 14.665, "b": 3.65, "c": 9.338, "beta": 106.23}, "sites": [["Mn", "2a", 0, 0, 0], ["Nb", "4i", 0.3109, 0, 0.6304], ["Te", "4i", 0.0351, 0, 0.3008], ["Te", "4i", 0.3257, 0, 0.3413], ["Te", "4i", 0.3601, 0, 0.9538]], "relaxed_in": "r²SCAN+rVV10", "starting_structure": "a calculated one from the Alexandria database"}}, "ground_state": {"method": "r²SCAN+rVV10", "program": "dft", "energy_above_hull_meV_per_atom": 28, "magnetic_order": "antiferromagnetic"}, "notes_on_the_results": {"notes": ["The remaining notes are on the crystal's structure and ground state.", "In its magnetic order, a distortion shifts atoms by up to 0.03 Å, which is averaged out in the structure that is given."]}, "run_times": {"this_property": ["r²SCAN+rVV10 single point, 11 runs (36 atoms, spin-polarised): from 2.2 min (25 k-points, cell with vacuum) to 7.7 min (200 k-points) on 16 vCPUs, summing to 55 min.", "r²SCAN+rVV10 single point, 2 runs (36 atoms, 200 k-points, spin-polarised): 10 to 12 s each on one H100 GPU.", "r²SCAN+rVV10 relaxation in a fixed cell, 2 runs (36 atoms, 20 k-points, spin-polarised, cell with vacuum): 9 s (5 steps) and 17 s (12 steps) on one H100 GPU.", "r²SCAN+rVV10 relaxation in a fixed cell, 4 runs (36 atoms, 20 k-points, spin-polarised, cell with vacuum): from 1.9 min to 5.0 min (both of those: 6 steps) on 16 vCPUs, summing to 11 min.", "r²SCAN+rVV10 single point with band energies, 2 runs (36 atoms, 25 k-points, spin-polarised, cell with vacuum): 6.3 min (bands at 64 k-points) and 7.5 min (bands at 62 k-points) on 16 vCPUs.", "Together these used 21 vCPU-hours and 47 s of an H100."]}}